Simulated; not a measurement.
{"formula": "Zn2Ti3O8", "space_group": "P6_3mc", "property": "dielectric response", "method": {"name": "r²SCAN perturbation theory, at 0 K", "program": "dft", "known_error": "In our tests against measurements, in r²SCAN, electronic permittivities over 5, in transition metals' compounds, were typically 16% too high (12 crystals)."}, "notes": ["The indices and the reflectance, at normal incidence, hold well below the gap and above the vibrations, and the polarisability is by Clausius and Mossotti's relation. A single permittivity is a mean over directions, and the single index and the reflectance follow from the mean electronic permittivity. The principal indices are listed lowest first, and the birefringence is their spread.", "Tensors have x along a and y in the plane of a and b, and a Born tensor is that of the atom at its site's listed position, with a row for each direction of the field. An element's sites are numbered in the structure's order.", "The listed frequencies are harmonic, at Γ and transverse, with each degenerate set given once, and a negative one is imaginary. Stability away from Γ wasn't calculated.", "The remaining notes are on the crystal's structure and ground state.", "The gap in r²SCAN is typically 20 to 30% too narrow, by our tests."], "structure": {"cell": {"a": 5.916, "c": 9.337}, "sites": [["Zn", "2b", "1/3", "2/3", 0], ["Zn", "2b", "1/3", "2/3", 0.388], ["Ti", "6c", 0.1624, 0.8376, 0.6741], ["O", "2a", 0, 0, 0.0665], ["O", "2b", "1/3", "2/3", 0.7851], ["O", "6c", 0.1622, 0.8378, 0.2737], ["O", "6c", 0.4824, 0.5176, 0.5518]], "relaxed_in": "r²SCAN", "starting_structure": "a calculated one from the Materials Project"}, "values": {"static_permittivity": null, "electronic_permittivity": 5.25, "ionic_permittivity": null, "refractive_index": 2.29, "principal_refractive_indices": [2.027, 2.412, 2.412], "birefringence": 0.384, "reflectance_below_the_gap": 0.154, "electronic_polarisability_Å3_per_formula_unit": 19.8, "static_permittivity_tensor": null, "electronic_permittivity_tensor": [[5.82, 0, 0], [0, 5.82, 0], [0, 0, 4.11]], "born_charges_e": [{"site": "Zn1", "mean": 2.34, "tensor": [[2.31, 0, 0], [0, 2.31, 0], [0, 0, 2.42]]}, {"site": "Zn2", "mean": 2.7, "tensor": [[2.39, 0, 0], [0, 2.39, 0], [0, 0, 3.31]]}, {"site": "Ti", "mean": 5.18, "tensor": [[6.64, -0.63, -1.02], [-0.63, 5.91, 0.59], [-0.58, 0.34, 3.0]]}, {"site": "O1", "mean": -2.4, "tensor": [[-2.97, 0, 0], [0, -2.97, 0], [0, 0, -1.27]]}, {"site": "O2", "mean": -2.74, "tensor": [[-2.94, 0, 0], [0, -2.94, 0], [0, 0, -2.35]]}, {"site": "O3", "mean": -2.51, "tensor": [[-2.55, -0.7, -0.74], [-0.7, -3.36, 0.42], [-0.58, 0.33, -1.61]]}, {"site": "O4", "mean": -2.64, "tensor": [[-2.59, -0.56, 0.39], [-0.56, -3.24, -0.22], [0.35, -0.2, -2.09]]}], "infrared_active_frequencies_cm-1": [94, 155, 165, 178, 205, 232, 284, 292, 365, 402, 428, 448, 482, 508, 515, 527, 583, 595, 653, 664, 701], "permittivity_that_each_adds": null, "other_optical_frequencies_cm-1": [-65, -64, 72, 99, 138, 146, 168, 194, 217, 226, 278, 304, 319, 328, 355, 395, 396, 406, 439, 475, 479, 518, 550, 574, 581, 602, 666, 681, 729], "highest_polar_longitudinal_frequency_cm-1": 737}, "ground_state": {"method": "r²SCAN", "program": "dft", "energy_above_hull_meV_per_atom": 42, "magnetic_order": "none"}, "notes_on_the_results": {"notes": ["The static permittivity is too unsure to count as a result. A vibration at Γ is imaginary, at 65i cm⁻¹, so in r²SCAN the crystal would distort, unless zero-point motion or heat holds it. The ions' response holds only at a minimum. Moving the atoms along the vibration at 65i cm⁻¹ would lower the space group to P31c. As calculated, the static permittivity would be 63.0 in the plane of a and b and 12.1 along c, with a mean of 46.1.", "The lowest optical vibration's kinetic energy is 98% Ti, and the highest one's 81% O and 18% Ti.", "The remaining notes are on the crystal's structure and ground state.", "The crystal lies 42 meV per atom above another structure of this formula, one from the Materials Project in space group P4_332."]}, "run_times": {"this_property": ["r²SCAN DFPT Γ-point phonons, permittivity and Born charges with their ground state (26 atoms, 75 k-points, further k-points of its own for the field's response): 7 s on one H100 GPU."]}}